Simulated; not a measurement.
{"formula": "Yb7Co4InGe12", "space_group": "P4/m", "property": "relaxed structure and formation energy", "method": {"name": "r²SCAN", "program": "our DFT code", "known_error": "On alloys and other crystals with few anions or none in our tests, it missed measured formation enthalpies by 0.05 eV per atom and volumes by 1.5% on average. Its competing phases and elements may have used any of our builds. Put on one zero, their energies agreed within 0.13 meV per atom in nine of ten, but about one magnetic run in fifty ended in another state."}, "notes": ["A learned potential took the relaxation's first steps, and DFT finished it. No distortion of lower symmetry was looked for, except any that an order of spins or orbitals brings, so the crystal may be unstable against one.", "The values with spin–orbit coupling rest on a further run, with no atom moved. All the others leave it out. In our tests on six compounds, our DFT code and VASP differed by 0.01 eV per atom on average in the coupling's effect on the formation energy.", "The hull is built from a list of measured and predicted phases of these elements, in the same method. Most of those were relaxed by a learned potential and then loosely by DFT, which in a few left the potential's cell as it was.", "In our tests the cohesive energies of 22 transition metals missed by 0.4 eV per atom on average, and a compound carries its elements' errors in proportion.", "The states at the Fermi level are averaged over about 0.1 eV.", "A label such as Yb1 counts that element's sites, in the structure's order.", "Our list of phases has no other structure of this formula, so none was compared.", "r²SCAN binds trivalent Yb too weakly, by about 0.6 eV for each Yb atom beyond its usual error, and divalent YbCl₂ by 0.4, in our tests against measurement. It also puts Yb's filled 4f levels too high, which narrows the gap of a compound of divalent Yb or closes it. r²SCAN puts the magnetic metals Cr, Fe and Co too low in energy beside many of their compounds, so one that has been made can seem unstable, most of all where that element is among its competing phases. In our tests, the formation energies of CoSb, Co₂P, Zr₂Co, HfCo₂, FeGe, FeSi and Cr₃Si lay about 0.1 to 0.2 eV per atom above measured ones, but those of Pt's alloys with Cr or Fe (CrPt₃, FePt, FePt₃ and Fe₃Pt) lay about as far below."], "caution": "Some of these results are doubtful; see the notes after them.", "values": {"formation_energy_eV_per_atom": -0.572, "energy_above_hull_meV_per_atom": 0, "cohesive_energy_eV_per_atom": 3.99, "band_gap_eV": 0.0, "states_at_fermi_level_per_eV_per_atom": 0.8, "unenhanced_sommerfeld_coefficient_mJ_per_K2_per_mol_of_atoms": 1.88, "density_g_per_cm3": 9.12, "volume_Å3_per_atom": 18.47, "magnetic_order": "none", "formation_energy_with_spin_orbit_eV_per_atom": -0.589, "band_gap_with_spin_orbit_eV": 0.0, "states_at_fermi_level_with_spin_orbit_per_eV_per_atom": 1.61, "dimensions_of_bonding": 3, "is_polar": false, "nearest_neighbours_Å": {"Co–Ge": 2.32, "Yb–Ge": 2.93, "In–Ge": 2.97}, "neighbours": {"Yb1": "12 Ge (8 at 2.98 and 4 at 3.16 Å) and 4 Co at 3.09 Å", "Yb2": "10 Ge (4 at 3.02, 2 at 3.21 and 4 at 3.26 Å) and 4 Co at 3.32 Å", "Yb3": "7 Ge at 2.93 to 3.08 Å, 2 Co at 3.06 Å, 2 In at 3.29 Å and 2 Yb at 3.58 Å", "Co": "5 Ge at 2.32 to 2.42 Å and 5 Yb (2 at 3.06, 1 at 3.09 and 2 at 3.32 Å)", "In": "4 Ge at 2.97 Å and 8 Yb at 3.29 Å", "Ge1": "2 Co at 2.36 and 2.42 Å, 1 Ge at 2.56 Å and 5 Yb (2 at 3.04, 1 at 3.16 and 2 at 3.26 Å) [4 more Ge at 2.95 to 3.19 Å]", "Ge2": "1 Co at 2.35 Å, 1 Ge at 2.56 Å (Co–Ge–Ge 132°), 6 Yb (2 at 2.93, 2 at 3.02 and 2 at 3.08 Å) and 1 In at 2.97 Å", "Ge3": "2 Co at 2.32 Å (130° apart), 6 Ge (2 at 2.95, 2 at 2.99 and 2 at 3.19 Å) and 4 Yb (2 at 2.98, 1 at 2.99 and 1 at 3.21 Å)"}, "lowest_mixture_of_other_formulas": [{"formula": "Yb2Co3Ge5", "space_group": "C2/c", "share_of_atoms": 0.357, "formation_energy_eV_per_atom": -0.449, "structure_is_by_analogy": true}, {"formula": "Yb3Ge5", "space_group": "P-62m", "share_of_atoms": 0.286, "formation_energy_eV_per_atom": -0.66, "structure_is_from": "the Materials Project"}, {"formula": "Yb2InGe2", "space_group": "P4/mbm", "share_of_atoms": 0.208, "formation_energy_eV_per_atom": -0.721, "structure_is_from": "the Materials Project"}, {"formula": "YbCo2Ge2", "space_group": "I4/mmm", "share_of_atoms": 0.149, "formation_energy_eV_per_atom": -0.473, "structure_is_from": "the Materials Project"}], "energy_above_that_mixture_meV_per_atom": -3}, "measured": ["Measured at an unlisted temperature: a = 10.294 Å and c = 4.152 Å (Chondroudi et al., Chemistry of Materials, 2007; COD 4001441). The relaxed volume is 0.8% larger. In the measured cell, the relaxed fractional coordinates put every atom within 0.07 Å of its measured place.", "Measured: volume 18.33 Å³/atom (293 K, diffraction)."], "structure": {"cell": {"a": 10.275, "c": 4.199}, "sites": [["Yb", "1a", 0, 0, 0], ["Yb", "2f", 0, 0.5, 0.5], ["Yb", "4k", 0.3244, 0.3275, 0.5], ["Co", "4j", 0.1154, 0.7226, 0], ["In", "1c", 0.5, 0.5, 0], ["Ge", "4j", 0.1142, 0.2856, 0], ["Ge", "4j", 0.211, 0.5148, 0], ["Ge", "4k", 0.0664, 0.805, 0.5]], "relaxed_in": "r²SCAN", "before_relaxation": {"source": "a measured one from the Crystallography Open Database", "space_group": "P4/m", "cell": {"a": 10.294, "c": 4.152}, "sites": [["Yb", "1a", 0, 0, 0], ["Yb", "2f", 0, 0.5, 0.5], ["Yb", "4k", 0.3243, 0.3262, 0.5], ["Co", "4j", 0.1191, 0.72, 0], ["In", "1c", 0.5, 0.5, 0], ["Ge", "4j", 0.113, 0.2865, 0], ["Ge", "4j", 0.2164, 0.5115, 0], ["Ge", "4k", 0.0679, 0.8069, 0.5]]}}, "notes_on_the_results": {"notes": ["The formation energy is relative to fcc Yb, ferromagnetic fcc Co (lower in r²SCAN than its usual form), tetragonal In and diamond Ge.", "The relaxed crystal is itself among the listed phases, one from the Materials Project, and the Materials Project or the COD lists a sample in its space group.", "No state is clearly lower than this one, of those found from nine collinear starts.", "Spin–orbit coupling's change in the states at the Fermi level is so large that it may come from a sharp peak in the density of states, and is then unreliable."]}, "run_times": {"relaxation_and_ground_state": ["The learned potential PET-OMat, first guess at the structure, which DFT may not use (24 atoms): 8 s on 4 vCPUs (AMD EPYC).", "Our DFT code, r²SCAN single point, 2 runs (24 atoms): 37 s (24 k-points, spin-polarised) and 41 s (80 k-points, light settings) on 4 vCPUs.", "Our DFT code, r²SCAN single point, 13 runs: from 9 s (24 atoms, 90 k-points, light settings) to 98 s (48 atoms, 96 k-points, spin-polarised) on 16 vCPUs, summing to 7.8 min.", "Our DFT code, r²SCAN relaxation (24 atoms, 90 k-points, 6 steps): 21 s on 16 vCPUs (AMD EPYC).", "Our DFT code, r²SCAN single point with band energies (24 atoms, 108 k-points, bands at 97 k-points): 45 s on 16 vCPUs (Intel Xeon).", "Our DFT code, r²SCAN single point with density of states (24 atoms, 63 k-points, 504-point k-mesh for the density of states): 23 s on 16 vCPUs (AMD EPYC).", "Our DFT code, r²SCAN+SOC single point with density of states (24 atoms, 63 k-points, 504-point k-mesh for the density of states): 92 s on 16 vCPUs (AMD EPYC).", "Together these used 3.0 vCPU-hours."]}}